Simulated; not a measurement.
{"formula": "PuO2(IO3)2", "space_group": "P2_1/c", "property": "refractive index and optical absorption", "method": {"name": "r²SCAN+rVV10 by independent particles, moved to HSE06's gap, without excitons, local fields, phonons or spin–orbit coupling", "program": "dft", "known_error": "We have no test on magnets, and in our tests on 54 other crystals with direct gaps over 1.2 eV, it missed the refractive index measured below the gap by 3% on average."}, "notes": ["Spin–orbit coupling, which is left out, splits a partly filled f shell, and may change the gap and this spectrum markedly.", "The onsets share the error of HSE06's gap. We have no test on such magnets, and in our tests on four magnetic dioxides of actinides HSE06 missed the measured gap by 0.3 eV on average.", "Coordinates of k are in the reciprocal axes of the conventional cell.", "The remaining notes are on the crystal's structure and ground state.", "A partly filled 5f shell has several states in r²SCAN, and a calculation can end in one that is up to 0.1 eV per atom above the lowest, with another gap and another ranking of the magnetic orders.", "r²SCAN puts the filled 5f levels of plutonium too high and the empty ones too low, so the real gap may be much wider than r²SCAN's, as it was by 1.5 to 2 eV in our tests of three dioxides.", "r²SCAN+rVV10 can choose the wrong magnetic order, or give one to a crystal that really has none."], "caution": "The crystal's structure or ground state is in some doubt; see the notes after the results.", "values": {"refractive_index_at_long_wavelengths": 2.03, "electronic_permittivity": 4.13, "refractive_index_at_589_nm": 2.09, "refractive_index_at_589_nm_by_polarisation": {"at 58° from a": 1.97, "along b": 2.15, "at 30° from c": 2.15}, "birefringence_at_long_wavelengths": 0.151, "birefringence_at_589_nm": 0.176, "abbe_number": 22, "onset_of_direct_absorption_at_1_per_μm_eV": 3.2, "onset_above_band_gap_eV": 0.12, "onset_of_direct_absorption_at_10_per_μm_eV": 4.55, "direct_absorption_at_589_nm_per_μm": 0, "efficiency_of_an_ideal_solar_cell_0.5_μm_thick_by_direct_absorption_percent": 2.0}, "structure": {"cell": {"a": 4.203, "b": 16.929, "c": 5.49, "beta": 118.68}, "sites": [["Pu", "2a", 0, 0, 0], ["I", "4e", 0.4131, 0.1635, 0.7509], ["O", "4e", 0.1533, 0.6328, 0.7255], ["O", "4e", 0.1839, 0.0499, 0.3177], ["O", "4e", 0.4262, 0.0643, 0.9002], ["O", "4e", 0.4133, 0.7189, 0.4314]], "relaxed_in": "r²SCAN+rVV10", "starting_structure": "a guess, made by putting other elements into another crystal's structure, and relaxing or resizing it with learned potentials"}, "ground_state": {"method": "r²SCAN+rVV10", "program": "dft", "energy_above_hull_meV_per_atom": 0, "magnetic_order": "ferromagnetic", "kind_of_order_is_decided_in_this_method": false}, "notes_on_the_results": {"notes": ["Every transition is moved up by 1.64 eV, which makes the least direct gap 3.15 eV, as in HSE06. The band gap in HSE06 is 3.08 eV, and without phonons nothing is absorbed between the two.", "The transition across r²SCAN+rVV10's least direct gap, at the zone-boundary point k = (0, 0.5, 0.5), is forbidden or nearly so: its Kane energy 2|p|²/m is under 0.01 eV. The first transition at that point whose mean Kane energy is 1 eV or more lies 2.91 eV higher.", "Some polarisation reaches 1 per μm at 3.18 eV, and at 3.82 eV all of them do, a spread of 0.63 eV. The first polarisation lies at 6° from a and the last at 39° from c, 86° apart. In between, the strongest absorption falls back to 0.59 per μm, at 3.47 eV.", "Up to 10 eV, the mean ε₂, smoothed by 0.1 eV, has peaks of 0.28 at 3.3 eV and 5.9 at 6.7 eV.", "Sunlight (AM1.5G) offers 1.4 mA/cm² above the band gap of 3.08 eV, of which a film 500 nm thick on a mirror, with no reflection at its front, absorbs 0.8 by direct transitions. With only the radiative loss of a perfect absorber with that gap, a film's efficiency would be 2.0%. That is as uncertain as the absorption near the edge.", "The shift exceeds the gap that it corrects, so the strength of the absorption near the edge is uncertain. Where that absorption is strong, the index is uncertain too, even at long wavelengths. In a magnet one shift for all transitions is crude, and those within an ion's own shell, which colour many such crystals, are missing. Local fields, which are strong in a molecule or a molecular ion, would lower the index most along its bonds, and can halve the birefringence. With Pu, spin–orbit coupling could lower the edge by anything from almost nothing to about 1.2 eV, and no value from this spectrum is corrected for that. If p, d or f levels of Pu and I form a band edge, spin–orbit coupling mixes them, which can brighten a weak or forbidden transition, though not one that parity forbids, and can shrink the spread between polarisations. r²SCAN+rVV10 misplaces the f levels of Pu, so the transitions from or to them are unreliable.", "The remaining notes are on the crystal's structure and ground state.", "The ground state's moments on plutonium are the spins alone, without the orbital moments that spin–orbit coupling brings. The real moments on plutonium, and their order, may be quite different, or they may vanish.", "The magnetic order is undecided, since the lowest states are too close to rank with confidence."]}, "run_times": {"this_property": ["HSE06 single point with band energies, 2 runs (22 atoms, 20 k-points, bands at 8 k-points, spin-polarised): 18 to 22 min each on 16 vCPUs (Intel Xeon).", "PBEsol+U single point, 2 runs (22 atoms, 10 k-points, spin-polarised): 44 to 95 s each on 4 vCPUs (Intel Xeon).", "PBEsol+U single point (22 atoms, 10 k-points, spin-polarised): 47 s on 16 vCPUs (Intel Xeon).", "PBEsol+U search for the lowest filling of the orbitals (22 atoms, 10 k-points, spin-polarised, light settings): 6.8 min on 4 vCPUs (Intel Xeon).", "r²SCAN+rVV10 single point with independent-particle optics, 2 runs (22 atoms, 140 k-points, spin-polarised): 10 min (95 empty bands, k·p interpolation between the k-points) and 15 min (1 k-point for the optics, 57 empty bands) on 16 vCPUs.", "Together these used 18 vCPU-hours."]}}